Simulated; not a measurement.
{"formula": "LaYGe2", "space_group": "Amm2", "property": "magnetic ground state among collinear orders", "method": {"name": "r²SCAN", "program": "dft", "known_error": "On metals with no moment on V to Ni or in an f shell in our tests, it told rightly whether a magnet has a net moment or is an antiferromagnet in 4 of 7, gave moments to 7 of 18 that have no magnetic order, and made weak magnets' moments several times too large. Its competing phases and elements may have used any of our builds. Put on one zero, their energies agreed within 0.13 meV per atom in nine of ten, but about one magnetic run in fifty ended in another state."}, "notes": ["The moments are spins alone, and a site's is that within a sphere whose radius is about 0.4 of its atom's shortest bond.", "The polarisation is averaged over about 0.1 eV."], "caution": "Some of these results are doubtful; see the notes after them.", "structure": {"cell": {"a": 4.057, "b": 4.448, "c": 11.098}, "sites": [["La", "2a", 0, 0, 0], ["Y", "2b", 0.5, 0, 0.2757], ["Ge", "2a", 0, 0, 0.7243], ["Ge", "2b", 0.5, 0, 0.5636]], "relaxed_in": "r²SCAN", "starting_structure": "a calculated one from the Alexandria database"}, "values": {"magnetic_order": "ferromagnetic", "kind_of_order_is_decided_in_this_method": false, "net_moment_μB_per_formula_unit": 0.23, "magnetisation_T": 0.027, "site_moments_μB": {"La": 0.03, "Y": 0.05}, "spin_polarisation_at_fermi_level_percent": 3}, "ground_state": {"method": "r²SCAN", "program": "dft", "energy_above_hull_meV_per_atom": 50}, "notes_on_the_results": {"notes": ["The magnetic order is undecided, since a rougher run with opposed spins, which are slight within the atomic spheres, ended near or below parallel spins and wasn't followed up. The values are for the lowest of the other states. DFT often gives a metal weak moments that the real one lacks, so this one's may not be real.", "No state is clearly lower than this one, of those found from six collinear starts. One rougher run, whose opposed spins are slight within the atomic spheres, ended 0.5 meV per La or Y atom above parallel spins, and isn't counted among the other states."]}}